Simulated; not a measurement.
{"formula": "Rh2TeSCl2", "space_group": "Cm", "property": "spin–orbit splittings at the band edges", "method": {"name": "r²SCAN with spin–orbit coupling", "program": "dft", "known_error": "In our tests on 11 semiconductors with no atom heavier than tellurium, r²SCAN's split-off energies were typically 5% under the measured ones (in Carrier and Wei, arXiv:cond-mat/0403409), while its gaps are usually too narrow, and its spin splittings have had only one test against measurement (Sakano et al., arXiv:1205.3005)."}, "notes": ["The bands, and so the gap, were made self-consistent with spin–orbit coupling, with no atom moved.", "Coordinates of k are in the reciprocal axes of the conventional cell."], "caution": "Some of these results are doubtful; see the notes after them.", "structure": {"cell": {"a": 12.639, "b": 3.503, "c": 6.461, "beta": 115.84}, "sites": [["Rh", "2a", 0, 0, 0], ["Rh", "2a", 0.4956, 0, 0.4853], ["Te", "2a", 0.628, 0, 0.2793], ["S", "2a", 0.9048, 0, 0.2349], ["Cl", "2a", 0.1101, 0, 0.7691], ["Cl", "2a", 0.3702, 0, 0.71]], "relaxed_in": "r²SCAN+rVV10", "starting_structure": "a calculated one from the Open Quantum Materials Database"}, "values": {"r²SCAN_gap_without_the_coupling_eV": 0.94, "r²SCAN_gap_with_the_coupling_eV": 0.91, "valence_top_at": "near k = (1.06, 0, −0.39)", "conduction_bottom_at": "near k = (0.99, 0, −0.49)", "valence_spin_splitting_meV": 33, "conduction_spin_splitting_meV": 7, "conduction_spin_splitting_coefficient_α_eV_Å": 0.3}, "ground_state": {"method": "r²SCAN+rVV10", "program": "dft", "energy_above_hull_meV_per_atom": 34, "magnetic_order": "none"}, "notes_on_the_results": {"notes": ["r²SCAN's gap with the coupling, 0.91 eV, is well under HSE06's with spin–orbit coupling, 1.76, which can make the spin splittings many times too large.", "Without the coupling, neither edge is a threefold level that lies clear of the other bands, so no split-off energy is given.", "Spins at the valence edge: the band's two branches lie 33 meV apart. The edge lies 0.136 Å⁻¹ from the zone-boundary point k = (1, 0, −0.5), where time reversal makes them meet, and 28 meV higher than the band there. The mean of the two branches is higher at the edge too, and without the coupling the edge already lies 0.13 Å⁻¹ from that point. So it has been moved by something besides the splitting, and no linear coefficient describes it. Close to that point the band's branches part by 2αk, with α of 0.25 eV Å along [0 1 0], 0.17 roughly along [0 0 1], and next to nothing at right angles to both, which doesn't count as the edge's.", "Spins at the conduction edge: the band's two branches lie 7.3 meV apart. The edge lies 0.014 Å⁻¹ from the zone-boundary point k = (1, 0, −0.5), where time reversal makes them meet, and 1.8 meV lower than the band there. Near that point they part by 2αk, with a linear coefficient α of 0.30 eV Å roughly along [1 0 3], 0.06 along [0 1 0], and next to nothing at right angles to both. The spins keep mostly to one axis, along [0 1 0]. Their component along it makes up 97% of their squared length, with each direction of k weighted by its splitting squared. Rashba's pattern makes up 68% of the spins' squared length, with the same weights.", "The remaining notes are on the crystal's structure and ground state.", "In our tests on compounds of Rh, Ir, Pd, Pt or Au with oxygen or a halogen, so narrow a gap in r²SCAN+rVV10 was typically 45 to 65% narrower than HSE06's, which may itself be too wide."]}, "run_times": {"this_property": ["r²SCAN single point, 2 runs (6 atoms): 15 s (80 k-points) and 33 s (324 k-points) on 4 vCPUs (Intel Xeon).", "r²SCAN single point with band energies (6 atoms, 200 k-points, bands at 279 k-points): 15 s on 16 vCPUs (Intel Xeon).", "r²SCAN single point with band energies (6 atoms, 200 k-points, bands at 31 k-points): 25 s on 4 vCPUs (Intel Xeon).", "r²SCAN+SOC single point with band energies (6 atoms, 120 k-points, with a search for the band edges over many further k-points): 27 s on 16 vCPUs (Intel Xeon).", "Together these used 16 vCPU-minutes."]}}